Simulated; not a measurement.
{"material": "ZrNi₃ on GaN(10-10)", "family": "contacts to nitride semiconductors", "design": {"semiconductor": "GaN", "face": "(10-10)", "contact": "ZrNi3"}, "name": "ZrNi₃ on GaN(10-10)", "semiconductor": "GaN", "semiconductor_face": "(10-10)", "contact": "ZrNi3", "contact_structure": "relaxed from COD 1523228", "contact_space_group": "P6_3/mmc", "spin": "none, so any magnetic order is left out", "terminating_element": null, "segregated_element": null, "method": "Periodic cells of alternating semiconductor and contact, each with two interfaces and its own orientation of the contact, which takes the strain. The learned potential PET-MAD chose each cell's endings and arrangement. Our DFT code then relaxed all but the semiconductor's middle in r²SCAN (PAW, 480 eV). A barrier joins r²SCAN's Fermi level to the bulk's HSE06 band edges through the electrostatic potential in that middle, with spin–orbit coupling in the valence edge. It and the interface energy are means of the cell's two interfaces. The interface energy is against the bulk semiconductor and the strained contact, whose strain energy is the learned potential's, at the chemical potentials given, which are in the middle of any range that is left free, and against the pure element for any added atoms. That with no reservoir has each cell at the potentials that favour it least, of those that the two crystals allow. A relaxation has settled once its forces are under 0.12 eV/Å and the next step promises under 0.03 eV, or once they are under 0.35 eV/Å and two steps have gained under 0.03 eV.", "check_against_measurements": {"summary": "This method failed its comparison with measurements on such contacts. Against published electron barriers of 13 contacts on GaN and AlN, it was 1.16 eV off (root mean square), though studies of n-type and p-type layers differ by more than that among themselves. Within one study, the difference between two contacts was 1.00 eV off, which is worse than the 0.42 eV of predicting none. AlGaN₂, BN, most compounds and interface energies are unchecked. That comparison came before the search was made to favour stoichiometric faces, and a rerun of most of its cases was still worse than predicting none. The calculated gaps of GaN and AlN are 3.15 and 5.61 eV, against a measured 3.43 (Liu et al., MRS Proceedings) and 6.02 (Physical Review B 82, 075208, 2010). So these values are this method's, and aren't known to be a real contact's.", "properties": {}}, "notes": ["with one cell, the barrier is that of the arrangement found, and another search could give a different one", "every interface is clean and at 0 K; the search lets the outer 3 to 4 Å of each crystal mix, which for a reactive metal can take up most or all of the contact, as that may be only 11 Å thick", "the search is short and can miss the lowest arrangement, and the barriers have no image lowering or band bending", "the k-mesh is shifted to leave out the zone's centre, so states at a band's very edge aren't sampled; a negative barrier means that the Fermi level lies in the band, and its size is rough", "VASP supplied the band edges' small steps from the k-mesh to the true extrema, and the spin–orbit shift", "in choosing the cells, any more or less N than a stoichiometric face has was priced at whichever end of the semiconductor's range of chemical potentials favours it least"], "electron_barrier_eV": 1.1, "hole_barrier_eV": 2.05, "hse06_band_gap_eV": 3.15, "interface_energy_J_per_m2": 0.46, "interface_energy_with_no_reservoir_J_per_m2": 0.75, "values_are": "means over the cells", "cells_without_a_result": 0, "barrier_standard_error_eV": 0.27, "barrier_standard_error_is": "from the 0.27 eV by which such a contact's cells usually scatter", "chemical_potentials_against_the_elements_eV": {"Ga": -0.65, "N": -0.65, "Zr": -0.89, "Ni": -0.3}, "cells": [{"contact_face": "(10-11)", "contact_strains_percent": [2.1, -1.4], "area_angstrom2": 66.2, "formula": "Ga72N72Ni52Zr20", "electron_barrier_eV": 1.1, "hole_barrier_eV": 2.05, "interface_energy_J_per_m2": 0.46, "k_mesh": [6, 2, 1], "largest_force_eV_per_angstrom": 0.056, "relaxation_settled": true, "thickest_mixed_layer_angstrom": 0.0, "contact_atoms": 72, "contact_atoms_over_3.6_angstrom_from_the_semiconductors": 48, "structure_from_the_learned_potential": {"lattice_angstrom": [[0.0, 5.194, 0.0], [-12.754, 0.0, 0.0], [4.037, 2.612, 39.554]], "species": ["Zr", "Zr", "Ni", "Ni", "Ni", "Ni", "Ni", "Ni", "Ni", "Ni", "Ni", "Ni", "Ni", "Ni", "Ni", "Ni", "Zr", "Zr", "Zr", "Zr", "Ga", "Ga", "Ga", "N", "Ga", "N", "N", "N", "N", "N", "Ga", "N", "Ga", "N", "Ga", "Ga", "Ga", "Ga", "Ga", "Ga", "N", "N", "N", "N", "N", "N", "Ga", "N", "N", "Ga", "Ga", "Ga", "N", "N", "Ga", "N", "N", "Ga", "Ga", "Ga", "Ga", "N", "Ga", "N", "Ga", "N", "Ga", "N", "Ga", "N", "Ga", "N", "Ga", "N", "Ga", "N", "Ga", "N", "Ga", "N", "Ga", "N", "Ga", "N", "Ga", "N", "Ga", "N", "Ga", "N", "Ga", "N", "Ga", "N", "Ga", "N", "Ga", "N", "Ga", "N", "Ga", "N", "Ga", "N", "Ga", "N", "Ga", "N", "Ga", "N", "Ga", "N", "Ga", "N", "Ga", "N", "Ga", "N", "Ga", "N", "Ga", "N", "Ga", "N", "Ga", "Ga", "Ga", "Ga", "N", "N", "N", "N", "Ga", "Ga", "Ga", "N", "Ga", "N", "N", "N", "N", "N", "N", "N", "Ga", "Ga", "Ga", "Ga", "Ga", "Ga", "N", "Ga", "N", "Ga", "N", "N", "N", "N", "N", "Ga", "N", "Ga", "Ga", "Ga", "Zr", "Zr", "Zr", "Zr", "Ni", "Ni", "Ni", "Ni", "Ni", "Ni", "Ni", "Ni", "Ni", "Ni", "Ni", "Ni", "Ni", "Ni", "Zr", "Zr", "Ni", "Ni", "Zr", "Zr", "Ni", "Ni", "Ni", "Ni", "Ni", "Ni", "Ni", "Ni", "Zr", "Zr", "Ni", "Ni", "Ni", "Ni", "Zr", "Zr", "Ni", "Ni", "Ni", "Ni", "Ni", "Ni", "Ni", "Ni", "Zr", "Zr", "Ni", "Ni"], "cartesian_positions_angstrom": [[-12.647, 3.01, -16.487], [-6.278, 0.417, -16.472], [-6.391, 3.009, -16.442], [-12.733, 0.417, -16.379], [-8.32, 4.265, -15.426], [-1.909, 4.385, -15.376], [-8.335, 1.754, -15.398], [-1.92, 1.635, -15.359], [-11.013, 4.251, -14.912], [-10.999, 1.787, -14.908], [-4.726, 4.224, -14.888], [-4.706, 1.766, -14.873], [-6.637, 3.002, -13.949], [-0.338, 3.065, -13.876], [-2.946, 3.032, -13.734], [-9.346, 3.054, -13.695], [-0.021, 0.426, -13.314], [-6.396, 0.344, -13.159], [-9.558, 0.401, -13.142], [-3.165, 0.364, -13.111], [-11.218, 2.741, -12.167], [-4.782, 2.724, -12.163], [-7.915, 2.676, -11.93], [-11.221, 0.687, -11.923], [-1.565, 2.656, -11.896], [-4.812, 0.67, -11.875], [-1.54, 0.656, -11.842], [-7.951, 0.664, -11.821], [-11.172, 3.242, -10.215], [-4.789, 3.231, -10.204], [-11.177, 5.198, -10.119], [-7.96, 3.239, -10.095], [-4.788, 5.182, -10.074], [-1.589, 3.242, -10.075], [-1.58, 5.193, -10.049], [-7.97, 5.189, -10.032], [-9.592, 2.589, -9.233], [-3.212, 2.585, -9.213], [-6.352, 2.584, -9.204], [-12.726, 2.589, -9.203], [-9.587, 0.634, -9.183], [-3.195, 0.631, -9.173], [-12.74, 0.639, -9.163], [-6.368, 0.633, -9.157], [-9.574, 3.231, -7.388], [-3.198, 3.23, -7.374], [-9.576, 5.189, -7.342], [-6.37, 3.231, -7.369], [-12.745, 3.233, -7.367], [-12.747, 5.189, -7.33], [-3.191, 5.187, -7.333], [-6.373, 5.187, -7.322], [-7.977, 0.636, -6.436], [-1.594, 0.636, -6.434], [-7.975, 2.594, -6.451], [-4.781, 0.637, -6.423], [-11.158, 0.639, -6.424], [-1.594, 2.594, -6.447], [-11.156, 2.595, -6.435], [-4.782, 2.593, -6.431], [-4.782, -0.001, -4.586], [-4.783, 3.238, -4.601], [-1.594, -0.0, -4.592], [-1.595, 3.236, -4.61], [-11.158, -0.001, -4.588], [-11.159, 3.238, -4.603], [-7.972, -0.0, -4.594], [-7.972, 3.236, -4.612], [-6.377, 2.599, -3.682], [-6.377, 0.642, -3.682], [-3.188, 2.599, -3.682], [-3.188, 0.642, -3.682], [0.0, 2.599, -3.682], [0.0, 0.642, -3.682], [-9.565, 2.599, -3.682], [-9.565, 0.642, -3.682], [-3.188, 0.002, -1.841], [-3.188, 3.239, -1.841], [0.0, 0.002, -1.841], [0.0, 3.239, -1.841], [-9.565, 0.002, -1.841], [-9.565, 3.239, -1.841], [-6.377, 0.002, -1.841], [-6.377, 3.239, -1.841], [-4.783, 2.599, -0.92], [-4.783, 0.642, -0.92], [-1.594, 2.599, -0.92], [-1.594, 0.642, -0.92], [-11.16, 2.599, -0.92], [-11.16, 0.642, -0.92], [-7.971, 2.599, -0.92], [-7.971, 0.642, -0.92], [-1.594, 0.002, 0.92], [-1.594, 3.239, 0.92], [-11.16, 0.002, 0.92], [-11.16, 3.239, 0.92], [-7.971, 0.002, 0.92], [-7.971, 3.239, 0.92], [-4.783, 0.002, 0.92], [-4.783, 3.239, 0.92], [-3.188, 2.599, 1.841], [-3.188, 0.642, 1.841], [0.0, 2.599, 1.841], [0.0, 0.642, 1.841], [-9.565, 2.599, 1.841], [-9.565, 0.642, 1.841], [-6.377, 2.599, 1.841], [-6.377, 0.642, 1.841], [0.0, 0.002, 3.682], [0.0, 3.239, 3.682], [-9.565, 0.002, 3.682], [-9.565, 3.239, 3.682], [-6.377, 0.002, 3.682], [-6.377, 3.239, 3.682], [-3.188, 0.002, 3.682], [-3.188, 3.239, 3.682], [-1.594, 2.598, 4.586], [-1.595, 0.643, 4.6], [-11.157, 2.599, 4.594], [-11.159, 0.641, 4.612], [-7.971, 2.598, 4.588], [-7.972, 0.643, 4.602], [-4.782, 2.599, 4.592], [-4.783, 0.642, 4.609], [-1.595, 5.196, 6.432], [-7.975, 5.198, 6.435], [-4.782, 5.198, 6.447], [-11.155, 5.198, 6.451], [-7.973, 3.243, 6.423], [-1.596, 3.241, 6.423], [-4.783, 3.241, 6.433], [-11.154, 3.24, 6.436], [-0.003, 2.599, 7.322], [-6.383, 2.602, 7.329], [-3.185, 2.6, 7.333], [-6.387, 0.645, 7.367], [-9.555, 2.602, 7.341], [-0.008, 0.643, 7.369], [-3.18, 0.642, 7.374], [-9.557, 0.643, 7.388], [-0.008, 3.243, 9.156], [-6.39, 3.249, 9.161], [-3.181, 3.242, 9.173], [-9.544, 3.244, 9.182], [-6.404, 5.199, 9.202], [-0.024, 5.194, 9.205], [-3.165, 5.194, 9.214], [-9.539, 5.199, 9.233], [-11.16, 2.607, 10.031], [-4.796, 2.611, 10.047], [-4.788, 0.66, 10.076], [-1.587, 2.601, 10.073], [-11.171, 0.658, 10.096], [-7.953, 2.616, 10.116], [-1.589, 0.65, 10.203], [-7.96, 0.66, 10.213], [-11.18, 3.281, 11.818], [-4.836, 3.272, 11.839], [-1.562, 3.289, 11.871], [-4.818, 0.077, 11.895], [-7.908, 3.304, 11.917], [-11.221, 0.098, 11.93], [-1.599, 0.146, 12.16], [-7.914, 0.162, 12.161], [-3.209, 2.978, 13.107], [-9.571, 3.013, 13.138], [-12.733, 2.96, 13.157], [-6.355, 3.04, 13.309], [-9.789, 0.475, 13.693], [-3.44, 0.453, 13.733], [-6.048, 0.486, 13.875], [-12.502, 0.425, 13.948], [-1.677, 4.38, 14.871], [-1.656, 1.646, 14.885], [-8.139, 4.401, 14.904], [-8.122, 1.671, 14.908], [-4.468, 4.25, 15.356], [-10.808, 4.366, 15.391], [-4.481, 1.806, 15.375], [-10.823, 1.687, 15.421], [-6.41, 3.031, 16.376], [0.002, 0.43, 16.438], [-0.11, 3.03, 16.472], [-6.494, 0.429, 16.49], [-9.236, 0.435, 16.842], [-2.848, 3.024, 16.722], [-9.114, 3.03, 16.921], [-2.761, 0.428, 16.929], [-11.193, 4.412, 17.946], [-4.819, 1.83, 17.904], [-11.194, 1.644, 17.951], [-4.816, 4.227, 17.901], [-7.343, 4.225, 18.53], [-0.955, 1.631, 18.527], [-7.344, 1.829, 18.529], [-0.954, 4.425, 18.528], [-9.433, 0.429, 19.514], [-3.049, 3.027, 19.461], [-9.364, 3.027, 19.595], [-2.976, 0.43, 19.576], [-12.131, 0.431, 19.974], [-5.743, 3.027, 19.956], [-12.058, 3.028, 20.093], [-5.673, 0.43, 20.039], [-1.4, 4.425, 21.024], [-7.765, 1.828, 21.022], [-1.398, 1.631, 21.025], [-7.764, 4.226, 21.022], [-10.289, 4.224, 21.65], [-3.912, 1.642, 21.6], [-10.288, 1.828, 21.648], [-3.914, 4.41, 21.603], [-12.343, 0.426, 22.623], [-5.992, 3.028, 22.631], [-12.26, 3.023, 22.832], [-5.872, 0.432, 22.704]]}, "structure_relaxed_in_r2scan": {"lattice_angstrom": [[0.0, 5.194, 0.0], [-12.754, 0.0, 0.0], [4.002, 2.599, 39.526]], "species": ["Zr", "Zr", "Ni", "Ni", "Ni", "Ni", "Ni", "Ni", "Ni", "Ni", "Ni", "Ni", "Ni", "Ni", "Ni", "Ni", "Zr", "Zr", "Zr", "Zr", "Ga", "Ga", "Ga", "N", "Ga", "N", "N", "N", "N", "N", "Ga", "N", "Ga", "N", "Ga", "Ga", "Ga", "Ga", "Ga", "Ga", "N", "N", "N", "N", "N", "N", "Ga", "N", "N", "Ga", "Ga", "Ga", "N", "N", "Ga", "N", "N", "Ga", "Ga", "Ga", "Ga", "N", "Ga", "N", "Ga", "N", "Ga", "N", "Ga", "N", "Ga", "N", "Ga", "N", "Ga", "N", "Ga", "N", "Ga", "N", "Ga", "N", "Ga", "N", "Ga", "N", "Ga", "N", "Ga", "N", "Ga", "N", "Ga", "N", "Ga", "N", "Ga", "N", "Ga", "N", "Ga", "N", "Ga", "N", "Ga", "N", "Ga", "N", "Ga", "N", "Ga", "N", "Ga", "N", "Ga", "N", "Ga", "N", "Ga", "N", "Ga", "N", "Ga", "N", "Ga", "Ga", "Ga", "Ga", "N", "N", "N", "N", "Ga", "Ga", "Ga", "N", "Ga", "N", "N", "N", "N", "N", "N", "N", "Ga", "Ga", "Ga", "Ga", "Ga", "Ga", "N", "Ga", "N", "Ga", "N", "N", "N", "N", "N", "Ga", "N", "Ga", "Ga", "Ga", "Zr", "Zr", "Zr", "Zr", "Ni", "Ni", "Ni", "Ni", "Ni", "Ni", "Ni", "Ni", "Ni", "Ni", "Ni", "Ni", "Ni", "Ni", "Zr", "Zr", "Ni", "Ni", "Zr", "Zr", "Ni", "Ni", "Ni", "Ni", "Ni", "Ni", "Ni", "Ni", "Zr", "Zr", "Ni", "Ni", "Ni", "Ni", "Zr", "Zr", "Ni", "Ni", "Ni", "Ni", "Ni", "Ni", "Ni", "Ni", "Zr", "Zr", "Ni", "Ni"], "cartesian_positions_angstrom": [[-12.649, 3.028, -16.471], [-6.277, 0.438, -16.448], [-6.374, 3.029, -16.446], [-12.718, 0.436, -16.384], [-8.306, 4.27, -15.416], [-1.89, 4.416, -15.371], [-8.312, 1.78, -15.383], [-1.901, 1.646, -15.35], [-10.991, 4.279, -14.904], [-10.977, 1.816, -14.894], [-4.729, 4.258, -14.873], [-4.715, 1.792, -14.852], [-6.667, 3.021, -13.947], [-0.3, 3.09, -13.85], [-2.946, 3.052, -13.713], [-9.35, 3.074, -13.663], [-0.017, 0.439, -13.351], [-6.401, 0.357, -13.157], [-9.558, 0.413, -13.126], [-3.167, 0.373, -13.116], [-11.228, 2.748, -12.156], [-4.778, 2.741, -12.153], [-7.914, 2.694, -11.924], [-11.228, 0.663, -11.922], [-1.543, 2.668, -11.909], [-4.821, 0.658, -11.872], [-1.546, 0.656, -11.857], [-7.944, 0.666, -11.813], [-11.172, 3.242, -10.197], [-4.792, 3.234, -10.189], [-11.179, 5.194, -10.118], [-7.958, 3.244, -10.081], [-4.79, 5.182, -10.07], [-1.59, 3.244, -10.077], [-1.583, 5.191, -10.062], [-7.97, 5.188, -10.024], [-9.593, 2.592, -9.235], [-3.21, 2.588, -9.222], [-6.353, 2.588, -9.201], [-12.73, 2.592, -9.207], [-9.588, 0.64, -9.18], [-3.194, 0.637, -9.175], [-12.745, 0.643, -9.166], [-6.368, 0.639, -9.149], [-9.574, 3.234, -7.38], [-3.198, 3.233, -7.373], [-9.577, 5.191, -7.346], [-6.37, 3.234, -7.359], [-12.746, 3.236, -7.364], [-12.749, 5.19, -7.339], [-3.19, 5.189, -7.341], [-6.373, 5.188, -7.323], [-7.978, 0.638, -6.434], [-1.595, 0.638, -6.434], [-7.977, 2.594, -6.452], [-4.779, 0.639, -6.422], [-11.161, 0.641, -6.424], [-1.595, 2.594, -6.451], [-11.158, 2.595, -6.438], [-4.781, 2.593, -6.433], [-4.781, -0.001, -4.589], [-4.782, 3.238, -4.598], [-1.594, -0.0, -4.596], [-1.595, 3.237, -4.608], [-11.159, -0.0, -4.591], [-11.159, 3.238, -4.6], [-7.973, -0.0, -4.595], [-7.972, 3.237, -4.608], [-6.377, 2.599, -3.682], [-6.377, 0.642, -3.682], [-3.188, 2.599, -3.682], [-3.188, 0.642, -3.682], [0.0, 2.599, -3.682], [0.0, 0.642, -3.682], [-9.565, 2.599, -3.682], [-9.565, 0.642, -3.682], [-3.188, 0.002, -1.841], [-3.188, 3.239, -1.841], [0.0, 0.002, -1.841], [0.0, 3.239, -1.841], [-9.565, 0.002, -1.841], [-9.565, 3.239, -1.841], [-6.377, 0.002, -1.841], [-6.377, 3.239, -1.841], [-4.783, 2.599, -0.92], [-4.783, 0.642, -0.92], [-1.594, 2.599, -0.92], [-1.594, 0.642, -0.92], [-11.16, 2.599, -0.92], [-11.16, 0.642, -0.92], [-7.971, 2.599, -0.92], [-7.971, 0.642, -0.92], [-1.594, 0.002, 0.92], [-1.594, 3.239, 0.92], [-11.16, 0.002, 0.92], [-11.16, 3.239, 0.92], [-7.971, 0.002, 0.92], [-7.971, 3.239, 0.92], [-4.783, 0.002, 0.92], [-4.783, 3.239, 0.92], [-3.188, 2.599, 1.841], [-3.188, 0.642, 1.841], [0.0, 2.599, 1.841], [0.0, 0.642, 1.841], [-9.565, 2.599, 1.841], [-9.565, 0.642, 1.841], [-6.377, 2.599, 1.841], [-6.377, 0.642, 1.841], [0.0, 0.002, 3.682], [0.0, 3.239, 3.682], [-9.565, 0.002, 3.682], [-9.565, 3.239, 3.682], [-6.377, 0.002, 3.682], [-6.377, 3.239, 3.682], [-3.188, 0.002, 3.682], [-3.188, 3.239, 3.682], [-1.595, 2.597, 4.589], [-1.595, 0.642, 4.598], [-11.158, 2.597, 4.596], [-11.158, 0.64, 4.608], [-7.971, 2.597, 4.592], [-7.972, 0.642, 4.6], [-4.783, 2.598, 4.596], [-4.782, 0.641, 4.608], [-1.596, 5.193, 6.434], [-7.972, 5.194, 6.438], [-4.781, 5.194, 6.452], [-11.154, 5.194, 6.453], [-7.97, 3.24, 6.425], [-1.598, 3.238, 6.422], [-4.782, 3.238, 6.434], [-11.152, 3.237, 6.434], [-0.003, 2.595, 7.324], [-6.381, 2.597, 7.339], [-3.186, 2.596, 7.342], [-6.384, 0.642, 7.364], [-9.553, 2.597, 7.346], [-0.007, 0.64, 7.359], [-3.179, 0.639, 7.373], [-9.556, 0.64, 7.381], [-0.008, 3.241, 9.15], [-6.385, 3.245, 9.167], [-3.183, 3.238, 9.176], [-9.542, 3.242, 9.18], [-6.4, 5.194, 9.208], [-0.024, 5.19, 9.202], [-3.166, 5.19, 9.223], [-9.537, 5.194, 9.236], [-11.16, 2.597, 10.025], [-4.793, 2.6, 10.063], [-4.786, 0.652, 10.078], [-1.586, 2.59, 10.071], [-11.172, 0.653, 10.082], [-7.951, 2.602, 10.119], [-1.584, 0.642, 10.19], [-7.958, 0.65, 10.198], [-11.185, 3.269, 11.814], [-4.83, 3.259, 11.858], [-1.554, 3.26, 11.873], [-4.833, 0.077, 11.91], [-7.901, 3.266, 11.923], [-11.215, 0.104, 11.925], [-1.598, 0.15, 12.154], [-7.902, 0.157, 12.158], [-3.208, 2.976, 13.117], [-9.571, 3.016, 13.127], [-12.728, 2.96, 13.159], [-6.359, 3.043, 13.353], [-9.78, 0.483, 13.665], [-3.429, 0.461, 13.715], [-6.075, 0.499, 13.852], [-12.462, 0.43, 13.949], [-1.66, 4.394, 14.855], [-1.646, 1.667, 14.876], [-8.152, 4.418, 14.896], [-8.137, 1.688, 14.906], [-4.472, 4.248, 15.352], [-10.815, 4.382, 15.386], [-4.484, 1.825, 15.373], [-10.821, 1.679, 15.419], [-6.41, 3.038, 16.387], [0.001, 0.437, 16.449], [-0.097, 3.039, 16.45], [-6.478, 0.435, 16.473], [-9.212, 0.441, 16.856], [-2.82, 3.032, 16.701], [-9.111, 3.04, 16.915], [-2.765, 0.434, 16.921], [-11.195, 4.417, 17.938], [-4.812, 1.828, 17.909], [-11.197, 1.655, 17.943], [-4.809, 4.237, 17.902], [-7.345, 4.234, 18.517], [-0.963, 1.645, 18.516], [-7.347, 1.833, 18.516], [-0.961, 4.425, 18.515], [-9.439, 0.436, 19.502], [-3.06, 3.034, 19.459], [-9.372, 3.033, 19.578], [-2.987, 0.437, 19.56], [-12.136, 0.437, 19.971], [-5.751, 3.033, 19.953], [-12.064, 3.034, 20.071], [-5.685, 0.436, 20.028], [-1.409, 4.424, 21.015], [-7.777, 1.832, 21.014], [-1.406, 1.644, 21.014], [-7.778, 4.233, 21.013], [-10.315, 4.235, 21.628], [-3.927, 1.653, 21.587], [-10.313, 1.826, 21.621], [-3.93, 4.415, 21.592], [-12.359, 0.432, 22.609], [-6.014, 3.038, 22.615], [-12.306, 3.029, 22.829], [-5.912, 0.438, 22.674]]}}], "notes_on_the_results": {"notes": ["the search could add or remove atoms at the chemical potentials given, as if from a reservoir, and the interface energy includes what that gained; had the two crystals been their only source, with pure elements left over, the same cells would give 0.75 J/m², or less if those elements reacted in turn"]}, "run_times": ["structure search with the learned potential PET-MAD, 3 runs (142 to 216 atoms): 923 to 1,273 s each on 16 vCPUs (AMD EPYC, Intel Xeon).", "r²SCAN relaxation in our DFT code (216 atoms): 757 s on 16 vCPUs (Intel Xeon).", "r²SCAN single point in our DFT code (216 atoms): 621 s on 60 vCPUs (Intel Xeon)."]}